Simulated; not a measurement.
{"formula": "SrYPd2Al4", "space_group": "Amm2", "property": "Bader charges", "method": {"name": "r²SCAN, with Bader's analysis of the density", "program": "our DFT code", "known_error": "In our tests on over 100 crystals, our DFT code's and VASP's mean charges of an element differed by 0.01 e in the median, and by about 0.3 e at most, in perchlorates, where our DFT code's match a calculation with all the electrons."}, "notes": ["Sites are numbered by element in the order of the structure's list, and are given only where an element's atoms differ by 0.05 e or more.", "A Bader charge is not an oxidation state: in a salt it's usually smaller, and in an alloy it also counts how the atoms share the space.", "Our own script averages the atoms' charges, and gives any maximum of the density on a bond between two like atoms of a non-metal or metalloid to those atoms.", "Electrons between the atoms, as in an electride, count as an atom's unless the density has a maximum there."], "values": {"mean_charges_e": {"Sr": 1.3, "Y": 1.65, "Pd": -3.16, "Al": 0.84}, "charges_of_unlike_sites_e": {"Pd1": -2.84, "Pd2": -3.48, "Al1": 0.75, "Al2": 0.94}, "mean_basin_volumes_Å3": {"Sr": 18.6, "Y": 17.8, "Pd": 32.8, "Al": 15.8}}, "structure": {"cell": {"a": 7.225, "b": 4.22, "c": 10.825}, "sites": [["Sr", "2a", 0, 0, 0], ["Y", "2b", 0.5, 0, 0.1128], ["Pd", "2a", 0, 0, 0.2737], ["Pd", "2b", 0.5, 0, 0.839], ["Al", "4c", 0.1984, 0, 0.7207], ["Al", "4c", 0.3129, 0, 0.3887]], "relaxed_in": "r²SCAN", "starting_structure": "a calculated one from the Open Quantum Materials Database"}, "ground_state": {"method": "r²SCAN", "program": "our DFT code", "energy_above_hull_meV_per_atom": 45, "magnetic_order": "none"}, "run_times": {"this_property": ["Our DFT code, r²SCAN single point with Bader charges (8 atoms, 540 k-points): 39 s on 4 vCPUs (AMD EPYC)."]}}